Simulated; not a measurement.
{"material": "amorphous Ta₀.₇Hf₀.₃O₂.₃₅ on 4H-SiC", "family": "amorphous insulators on GaN and silicon carbide", "design": {"channel": "4H-SiC", "host": "Ta", "guest": "Hf", "share": 0.3, "nitrogen": 0}, "what": "one periodic stack of amorphous Ta₀.₇Hf₀.₃O₂.₃₅ and 4H-SiC(0001), with two interfaces", "formula": "Hf8Ta18C120H24O73Si120", "method": "Quenched from the melt with the learned potential PET-MAD, and partly relaxed in r²SCAN with the channel's inner planes held. The barriers use this stack's line-up, HSE06 edges for the channel, and dielectric-dependent PBE0 edges for the vibrating glass. The channel is two mirrored halves, whose backs are capped with hydrogen and face each other across a gap.", "check_against_measurements": {"summary": "Barriers for holes were compared with 18 photoemission values from three groups, mostly of simple oxides on GaN. A change of insulator within one group's values was 0.63 eV off, against 1.03 eV for predicting no change, but among the metal oxides alone it was hardly better than predicting no change. Barriers for electrons failed the same check (1.6 eV off, no better than no change), and oxynitrides, the interface's own dipole and the other properties are unchecked.", "properties": {"barrier for holes": {"bar": "missed, with an error in a change of 0.63 eV, where 0.5 was allowed and predicting no change gives 1.03", "least_change_taken_as_resolved": "0.65 eV"}}, "failed": {"barrier for electrons": "an error in a change of 1.63 eV, against a bar of 0.50 and 1.60 for predicting no change"}}, "known_limit": "Against 12 measured cases on GaN and SiC, ten of this method's conduction edges were within about 0.8 eV, as often high as low. MgO's was about 3 eV too low, and that of an oxide of Al and Ti 1.5 eV too high. So a change in the barrier for electrons between insulators was no better than predicting none.", "caveats": ["By our own rule, a cell is partly crystallised if its cations' strongest Bragg peak is over half a perfect crystal's. Glassy ones have 0.15 to 0.4 of it, and some lie between.", "The hybrid's gaps of these glasses can miss those of real films by about 2 eV either way. Silica's is 9.9 eV against a measured 8.9 (Afanas'ev and Stesmans, 2000), and MgO's barriers on GaN are 2.3 eV for holes and 0.1 for electrons, against a measured 1.2 and 2.8 (Supardan and colleagues, 2019)."], "quench_ps": 13.8, "partly_crystallised": false, "strongest_bragg_peak_of_the_cations": 0.359, "barriers_ev": {"electrons": 0.599, "holes": 2.01}, "r2scan_gap_at_one_k_point_ev": 2.352, "largest_force_left_ev_angstrom": 0.068, "structure_from_learned_potential": {"lattice_angstrom": [[9.228, 5.328, 0.0], [-9.228, 5.328, 0.0], [0.0, 0.0, 44.486]], "sites_fractional": [["Si", 0.9976, 0.5017, 0.6168], ["Si", 0.1647, 0.8344, 0.6152], ["Si", 0.0007, 0.0066, 0.617], ["Si", 0.1692, 0.3431, 0.6173], ["Si", 0.3376, 0.6689, 0.6147], ["Si", 0.3322, 0.1676, 0.6174], ["Si", 0.4952, 0.5008, 0.6167], ["Si", 0.6624, 0.837, 0.6147], ["Si", 0.4955, 0.0, 0.6154], ["Si", 0.6682, 0.3382, 0.6162], ["Si", 0.8308, 0.6807, 0.6198], ["Si", 0.8339, 0.1707, 0.6166], ["C", 0.1668, 0.6678, 0.603], ["C", 0.3306, 0.0021, 0.6018], ["C", 0.1685, 0.1731, 0.6035], ["C", 0.3331, 0.5025, 0.6007], ["C", 0.4984, 0.8371, 0.6005], ["C", 0.4986, 0.3341, 0.6033], ["C", 0.6626, 0.6687, 0.6026], ["C", 0.8328, 0.0032, 0.6021], ["C", 0.6651, 0.1682, 0.6024], ["C", 0.8335, 0.5093, 0.6035], ["C", 0.0001, 0.8383, 0.6027], ["C", 0.9999, 0.3364, 0.6022], ["Si", 0.1663, 0.6664, 0.5597], ["Si", 0.3328, 0.0007, 0.5594], ["Si", 0.1672, 0.168, 0.5602], ["Si", 0.3333, 0.5002, 0.5591], ["Si", 0.4999, 0.8339, 0.5588], ["Si", 0.4995, 0.3332, 0.56], ["Si", 0.6661, 0.6666, 0.56], ["Si", 0.8334, 0.0008, 0.5596], ["Si", 0.6666, 0.1668, 0.5597], ["Si", 0.8334, 0.5024, 0.5604], ["Si", 0.9995, 0.8338, 0.56], ["Si", 0.0, 0.3338, 0.5598], ["C", 0.1667, 0.5, 0.5454], ["C", 0.3333, 0.8333, 0.5454], ["C", 0.1667, 1.0, 0.5454], ["C", 0.3333, 0.3333, 0.5454], ["C", 0.5, 0.6667, 0.5454], ["C", 0.5, 0.1667, 0.5454], ["C", 0.6667, 0.5, 0.5454], ["C", 0.8333, 0.8333, 0.5454], ["C", 0.6667, 1.0, 0.5454], ["C", 0.8333, 0.3333, 0.5454], ["C", 0.0, 0.6667, 0.5454], ["C", 0.0, 0.1667, 0.5454], ["Si", 0.1667, 0.5, 0.5028], ["Si", 0.3333, 0.8333, 0.5028], ["Si", 0.1667, 1.0, 0.5028], ["Si", 0.3333, 0.3333, 0.5028], ["Si", 0.5, 0.6667, 0.5028], ["Si", 0.5, 0.1667, 0.5028], ["Si", 0.6667, 0.5, 0.5028], ["Si", 0.8333, 0.8333, 0.5028], ["Si", 0.6667, 1.0, 0.5028], ["Si", 0.8333, 0.3333, 0.5028], ["Si", 0.0, 0.6667, 0.5028], ["Si", 0.0, 0.1667, 0.5028], ["C", 0.1667, 0.6667, 0.4886], ["C", 0.3333, 0.0, 0.4886], ["C", 0.1667, 0.1667, 0.4886], ["C", 0.3333, 0.5, 0.4886], ["C", 0.5, 0.8333, 0.4886], ["C", 0.5, 0.3333, 0.4886], ["C", 0.6667, 0.6667, 0.4886], ["C", 0.8333, 0.0, 0.4886], ["C", 0.6667, 0.1667, 0.4886], ["C", 0.8333, 0.5, 0.4886], ["C", 0.0, 0.8333, 0.4886], ["C", 0.0, 0.3333, 0.4886], ["Si", 0.1667, 0.6667, 0.4462], ["Si", 0.3333, 0.0, 0.4462], ["Si", 0.1667, 0.1667, 0.4462], ["Si", 0.3333, 0.5, 0.4462], ["Si", 0.5, 0.8333, 0.4462], ["Si", 0.5, 0.3333, 0.4462], ["Si", 0.6667, 0.6667, 0.4462], ["Si", 0.8333, 0.0, 0.4462], ["Si", 0.6667, 0.1667, 0.4462], ["Si", 0.8333, 0.5, 0.4462], ["Si", 0.0, 0.8333, 0.4462], ["Si", 0.0, 0.3333, 0.4462], ["C", 1.0, 0.5, 0.4322], ["C", 0.1667, 0.8333, 0.4322], ["C", 0.0, 0.0, 0.4322], ["C", 0.1667, 0.3333, 0.4322], ["C", 0.3333, 0.6667, 0.4322], ["C", 0.3333, 0.1667, 0.4322], ["C", 0.5, 0.5, 0.4322], ["C", 0.6667, 0.8333, 0.4322], ["C", 0.5, 1.0, 0.4322], ["C", 0.6667, 0.3333, 0.4322], ["C", 0.8333, 0.6667, 0.4322], ["C", 0.8333, 0.1667, 0.4322], ["Si", 1.0, 0.5, 0.3896], ["Si", 0.1667, 0.8333, 0.3896], ["Si", 0.0, 0.0, 0.3896], ["Si", 0.1667, 0.3333, 0.3896], ["Si", 0.3333, 0.6667, 0.3896], ["Si", 0.3333, 0.1667, 0.3896], ["Si", 0.5, 0.5, 0.3896], ["Si", 0.6667, 0.8333, 0.3896], ["Si", 0.5, 1.0, 0.3896], ["Si", 0.6667, 0.3333, 0.3896], ["Si", 0.8333, 0.6667, 0.3896], ["Si", 0.8333, 0.1667, 0.3896], ["C", 0.1667, 0.6667, 0.3754], ["C", 0.3333, 0.0, 0.3754], ["C", 0.1667, 0.1667, 0.3754], ["C", 0.3333, 0.5, 0.3754], ["C", 0.5, 0.8333, 0.3754], ["C", 0.5, 0.3333, 0.3754], ["C", 0.6667, 0.6667, 0.3754], ["C", 0.8333, 0.0, 0.3754], ["C", 0.6667, 0.1667, 0.3754], ["C", 0.8333, 0.5, 0.3754], ["C", 0.0, 0.8333, 0.3754], ["C", 0.0, 0.3333, 0.3754], ["H", 0.1667, 0.6667, 0.3514], ["H", 0.3333, 0.0, 0.3514], ["H", 0.1667, 0.1667, 0.3514], ["H", 0.3333, 0.5, 0.3514], ["H", 0.5, 0.8333, 0.3514], ["H", 0.5, 0.3333, 0.3514], ["H", 0.6667, 0.6667, 0.3514], ["H", 0.8333, 0.0, 0.3514], ["H", 0.6667, 0.1667, 0.3514], ["H", 0.8333, 0.5, 0.3514], ["H", 0.0, 0.8333, 0.3514], ["H", 0.0, 0.3333, 0.3514], ["Si", 0.0007, 0.5008, 0.0002], ["Si", 0.1632, 0.8353, 0.9992], ["Si", 0.0026, 0.0038, 1.0], ["Si", 0.1693, 0.3351, 0.0018], ["Si", 0.3345, 0.6672, 0.0015], ["Si", 0.3362, 0.1718, 0.9994], ["Si", 0.5059, 0.5008, 0.0003], ["Si", 0.6645, 0.8318, 0.0006], ["Si", 0.5024, 0.0035, 0.9998], ["Si", 0.6677, 0.3347, 0.0015], ["Si", 0.8349, 0.6739, 0.0006], ["Si", 0.8271, 0.1632, 0.9975], ["C", 0.1668, 0.6686, 0.0137], ["C", 0.333, 0.0019, 0.0126], ["C", 0.1687, 0.1689, 0.0144], ["C", 0.3371, 0.5012, 0.0145], ["C", 0.4995, 0.8348, 0.0142], ["C", 0.5005, 0.3342, 0.015], ["C", 0.667, 0.6676, 0.0151], ["C", 0.833, 0.0007, 0.013], ["C", 0.668, 0.1678, 0.0147], ["C", 0.8365, 0.5048, 0.0135], ["C", 0.0009, 0.8375, 0.0149], ["C", 0.9979, 0.3315, 0.013], ["Si", 0.1664, 0.6673, 0.0565], ["Si", 0.3332, 0.0005, 0.0559], ["Si", 0.1671, 0.1668, 0.0567], ["Si", 0.3344, 0.5002, 0.0569], ["Si", 0.5, 0.8337, 0.0567], ["Si", 0.4997, 0.3332, 0.0569], ["Si", 0.6667, 0.6668, 0.057], ["Si", 0.8332, 0.0003, 0.056], ["Si", 0.6671, 0.1666, 0.0566], ["Si", 0.8342, 0.5011, 0.0564], ["Si", 0.0001, 0.8342, 0.0568], ["Si", 0.9987, 0.3324, 0.0562], ["C", 0.1667, 0.5, 0.0706], ["C", 0.3333, 0.8333, 0.0706], ["C", 0.1667, 1.0, 0.0706], ["C", 0.3333, 0.3333, 0.0706], ["C", 0.5, 0.6667, 0.0706], ["C", 0.5, 0.1667, 0.0706], ["C", 0.6667, 0.5, 0.0706], ["C", 0.8333, 0.8333, 0.0706], ["C", 0.6667, 1.0, 0.0706], ["C", 0.8333, 0.3333, 0.0706], ["C", 0.0, 0.6667, 0.0706], ["C", 0.0, 0.1667, 0.0706], ["Si", 0.1667, 0.5, 0.1132], ["Si", 0.3333, 0.8333, 0.1132], ["Si", 0.1667, 1.0, 0.1132], ["Si", 0.3333, 0.3333, 0.1132], ["Si", 0.5, 0.6667, 0.1132], ["Si", 0.5, 0.1667, 0.1132], ["Si", 0.6667, 0.5, 0.1132], ["Si", 0.8333, 0.8333, 0.1132], ["Si", 0.6667, 1.0, 0.1132], ["Si", 0.8333, 0.3333, 0.1132], ["Si", 0.0, 0.6667, 0.1132], ["Si", 0.0, 0.1667, 0.1132], ["C", 0.1667, 0.6667, 0.1274], ["C", 0.3333, 0.0, 0.1274], ["C", 0.1667, 0.1667, 0.1274], ["C", 0.3333, 0.5, 0.1274], ["C", 0.5, 0.8333, 0.1274], ["C", 0.5, 0.3333, 0.1274], ["C", 0.6667, 0.6667, 0.1274], ["C", 0.8333, 0.0, 0.1274], ["C", 0.6667, 0.1667, 0.1274], ["C", 0.8333, 0.5, 0.1274], ["C", 0.0, 0.8333, 0.1274], ["C", 0.0, 0.3333, 0.1274], ["Si", 0.1667, 0.6667, 0.1698], ["Si", 0.3333, 0.0, 0.1698], ["Si", 0.1667, 0.1667, 0.1698], ["Si", 0.3333, 0.5, 0.1698], ["Si", 0.5, 0.8333, 0.1698], ["Si", 0.5, 0.3333, 0.1698], ["Si", 0.6667, 0.6667, 0.1698], ["Si", 0.8333, 0.0, 0.1698], ["Si", 0.6667, 0.1667, 0.1698], ["Si", 0.8333, 0.5, 0.1698], ["Si", 0.0, 0.8333, 0.1698], ["Si", 0.0, 0.3333, 0.1698], ["C", 1.0, 0.5, 0.1838], ["C", 0.1667, 0.8333, 0.1838], ["C", 0.0, 0.0, 0.1838], ["C", 0.1667, 0.3333, 0.1838], ["C", 0.3333, 0.6667, 0.1838], ["C", 0.3333, 0.1667, 0.1838], ["C", 0.5, 0.5, 0.1838], ["C", 0.6667, 0.8333, 0.1838], ["C", 0.5, 1.0, 0.1838], ["C", 0.6667, 0.3333, 0.1838], ["C", 0.8333, 0.6667, 0.1838], ["C", 0.8333, 0.1667, 0.1838], ["Si", 1.0, 0.5, 0.2264], ["Si", 0.1667, 0.8333, 0.2264], ["Si", 0.0, 0.0, 0.2264], ["Si", 0.1667, 0.3333, 0.2264], ["Si", 0.3333, 0.6667, 0.2264], ["Si", 0.3333, 0.1667, 0.2264], ["Si", 0.5, 0.5, 0.2264], ["Si", 0.6667, 0.8333, 0.2264], ["Si", 0.5, 1.0, 0.2264], ["Si", 0.6667, 0.3333, 0.2264], ["Si", 0.8333, 0.6667, 0.2264], ["Si", 0.8333, 0.1667, 0.2264], ["C", 0.1667, 0.6667, 0.2406], ["C", 0.3333, 0.0, 0.2406], ["C", 0.1667, 0.1667, 0.2406], ["C", 0.3333, 0.5, 0.2406], ["C", 0.5, 0.8333, 0.2406], ["C", 0.5, 0.3333, 0.2406], ["C", 0.6667, 0.6667, 0.2406], ["C", 0.8333, 0.0, 0.2406], ["C", 0.6667, 0.1667, 0.2406], ["C", 0.8333, 0.5, 0.2406], ["C", 0.0, 0.8333, 0.2406], ["C", 0.0, 0.3333, 0.2406], ["H", 0.1667, 0.6667, 0.2646], ["H", 0.3333, 0.0, 0.2646], ["H", 0.1667, 0.1667, 0.2646], ["H", 0.3333, 0.5, 0.2646], ["H", 0.5, 0.8333, 0.2646], ["H", 0.5, 0.3333, 0.2646], ["H", 0.6667, 0.6667, 0.2646], ["H", 0.8333, 0.0, 0.2646], ["H", 0.6667, 0.1667, 0.2646], ["H", 0.8333, 0.5, 0.2646], ["H", 0.0, 0.8333, 0.2646], ["H", 0.0, 0.3333, 0.2646], ["O", 0.3073, 0.5611, 0.8587], ["O", 0.5022, 0.892, 0.9123], ["Ta", 0.5583, 0.2911, 0.8315], ["O", 0.6487, 0.8132, 0.964], ["Ta", 0.3679, 0.9586, 0.8273], ["O", 0.9475, 0.349, 0.7183], ["O", 0.3203, 0.6442, 0.9645], ["O", 0.4857, 0.6377, 0.9126], ["O", 0.1145, 0.3385, 0.9104], ["O", 0.4034, 0.9468, 0.705], ["O", 0.9424, 0.4752, 0.8735], ["O", 0.9844, 0.4305, 0.7763], ["Ta", 0.5622, 0.1407, 0.7347], ["O", 0.4704, 0.9776, 0.6522], ["O", 0.6909, 0.5305, 0.9149], ["Ta", 0.6334, 0.6158, 0.7412], ["O", 0.5074, 0.45, 0.7619], ["Hf", 0.5406, 0.3316, 0.9316], ["O", 0.5735, 0.0032, 0.7565], ["Hf", 0.9691, 0.8781, 0.8227], ["O", 0.9506, 0.0537, 0.7129], ["O", 0.6529, 0.4229, 0.8634], ["O", 0.1358, 0.8305, 0.9628], ["O", 0.3629, 0.6728, 0.6514], ["O", 0.4733, 0.4887, 0.6529], ["O", 0.0611, 0.6753, 0.7416], ["O", 0.1658, 0.2197, 0.7684], ["O", 0.8365, 0.1865, 0.6534], ["O", 0.9847, 0.4864, 0.6535], ["Hf", 0.361, 0.2542, 0.7741], ["O", 0.3384, 0.8362, 0.8618], ["O", 0.8185, 0.8232, 0.9161], ["O", 0.7407, 0.0918, 0.8294], ["O", 0.8227, 0.4859, 0.7033], ["O", 0.6633, 0.3367, 0.9658], ["Hf", 0.0442, 0.2297, 0.7346], ["O", 0.0007, 0.8883, 0.7762], ["O", 0.6528, 0.8941, 0.7039], ["O", 0.1214, 0.0074, 0.9117], ["Ta", 0.4904, 0.8411, 0.682], ["Ta", 0.0011, 0.8434, 0.9343], ["O", 0.4347, 0.3495, 0.817], ["O", 0.6053, 0.8142, 0.864], ["Ta", 0.4197, 0.7381, 0.8818], ["O", 0.0215, 0.0159, 0.9632], ["Ta", 0.2758, 0.9827, 0.6807], ["O", 0.3417, 0.1947, 0.9624], ["O", 0.3623, 0.6706, 0.7037], ["O", 0.8092, 0.6052, 0.7569], ["O", 0.525, 0.5595, 0.7065], ["Ta", 0.6479, 0.6785, 0.9346], ["O", 0.5277, 0.5051, 0.9632], ["Hf", 0.8302, 0.8935, 0.6811], ["O", 0.8054, 0.1478, 0.9607], ["O", 0.0188, 0.319, 0.834], ["O", 0.8207, 0.7638, 0.7167], ["O", 0.9954, 0.0146, 0.6533], ["O", 0.1716, 0.8378, 0.6533], ["O", 0.9718, 0.0135, 0.8551], ["O", 0.7793, 0.0718, 0.8955], ["O", 0.978, 0.6927, 0.9091], ["O", 0.47, 0.8793, 0.8083], ["Ta", 0.8378, 0.5687, 0.8793], ["O", 0.3958, 0.1616, 0.7369], ["O", 0.653, 0.8504, 0.6516], ["Hf", 0.1092, 0.4361, 0.8709], ["O", 0.7396, 0.3316, 0.8141], ["O", 0.1309, 0.9327, 0.7101], ["O", 0.6073, 0.2019, 0.9139], ["O", 0.5169, 0.0104, 0.9638], ["O", 0.1876, 0.3749, 0.6534], ["Ta", 0.8897, 0.4755, 0.7418], ["O", 0.4688, 0.1202, 0.8547], ["Ta", 0.9891, 0.803, 0.7398], ["O", 0.8354, 0.7005, 0.9643], ["O", 0.7029, 0.3116, 0.7543], ["O", 0.3271, 0.1443, 0.6554], ["O", 0.3655, 0.3026, 0.9097], ["O", 0.6822, 0.338, 0.6527], ["Ta", 0.8817, 0.2802, 0.8037], ["O", 0.1779, 0.3437, 0.9642], ["O", 0.2084, 0.6164, 0.9059], ["O", 0.8277, 0.7227, 0.6548], ["O", 0.0174, 0.498, 0.9624], ["Ta", 0.1705, 0.5059, 0.9403], ["O", 0.6207, 0.7566, 0.7629], ["O", 0.4379, 0.1278, 0.7982], ["O", 0.174, 0.907, 0.8232], ["Hf", 0.1885, 0.1973, 0.9311], ["O", 0.2267, 0.3616, 0.7116], ["Ta", 0.6477, 0.0651, 0.9289], ["O", 0.6659, 0.1792, 0.6995], ["Ta", 0.783, 0.9881, 0.8576], ["O", 0.8552, 0.1327, 0.7761], ["O", 0.7769, 0.8742, 0.8165], ["Ta", 0.8286, 0.3383, 0.6776], ["O", 0.8848, 0.7015, 0.8486], ["Ta", 0.3419, 0.499, 0.6826], ["Hf", 0.6578, 0.9292, 0.7875]]}, "structure_after_r2scan": {"lattice_angstrom": [[9.228, 5.328, 0.0], [-9.228, 5.328, 0.0], [0.0, 0.0, 44.486]], "sites_fractional": [["Si", 0.9971, 0.4982, 0.6165], ["Si", 0.1645, 0.8314, 0.6149], ["Si", 0.9999, 0.0031, 0.6166], ["Si", 0.1692, 0.3402, 0.6168], ["Si", 0.3383, 0.666, 0.6145], ["Si", 0.3319, 0.1642, 0.6171], ["Si", 0.4955, 0.4976, 0.616], ["Si", 0.6632, 0.8348, 0.6142], ["Si", 0.4953, 0.9964, 0.6152], ["Si", 0.668, 0.3346, 0.6159], ["Si", 0.8305, 0.676, 0.6189], ["Si", 0.8339, 0.1672, 0.6159], ["C", 0.1668, 0.6649, 0.6031], ["C", 0.3307, 0.9993, 0.6016], ["C", 0.1682, 0.1702, 0.6035], ["C", 0.3334, 0.5, 0.6004], ["C", 0.4988, 0.8347, 0.6003], ["C", 0.4989, 0.3311, 0.6031], ["C", 0.6627, 0.6661, 0.6023], ["C", 0.833, 0.0008, 0.6017], ["C", 0.6646, 0.165, 0.6023], ["C", 0.8331, 0.5059, 0.6033], ["C", 0.0001, 0.8353, 0.6024], ["C", 1.0, 0.3339, 0.6019], ["Si", 0.1663, 0.6658, 0.5597], ["Si", 0.3328, 0.0002, 0.5593], ["Si", 0.1672, 0.1675, 0.5602], ["Si", 0.3333, 0.4998, 0.559], ["Si", 0.4999, 0.8335, 0.5587], ["Si", 0.4995, 0.3326, 0.5599], ["Si", 0.6659, 0.6661, 0.5598], ["Si", 0.8335, 0.0004, 0.5594], ["Si", 0.6662, 0.166, 0.5597], ["Si", 0.8333, 0.5017, 0.5603], ["Si", 0.9996, 0.8333, 0.5599], ["Si", 0.0001, 0.3333, 0.5597], ["C", 0.1667, 0.5, 0.5454], ["C", 0.3333, 0.8333, 0.5454], ["C", 0.1667, 1.0, 0.5454], ["C", 0.3333, 0.3333, 0.5454], ["C", 0.5, 0.6667, 0.5454], ["C", 0.5, 0.1667, 0.5454], ["C", 0.6667, 0.5, 0.5454], ["C", 0.8333, 0.8333, 0.5454], ["C", 0.6667, 1.0, 0.5454], ["C", 0.8333, 0.3333, 0.5454], ["C", 0.0, 0.6667, 0.5454], ["C", 0.0, 0.1667, 0.5454], ["Si", 0.1667, 0.5, 0.5028], ["Si", 0.3333, 0.8333, 0.5028], ["Si", 0.1667, 1.0, 0.5028], ["Si", 0.3333, 0.3333, 0.5028], ["Si", 0.5, 0.6667, 0.5028], ["Si", 0.5, 0.1667, 0.5028], ["Si", 0.6667, 0.5, 0.5028], ["Si", 0.8333, 0.8333, 0.5028], ["Si", 0.6667, 1.0, 0.5028], ["Si", 0.8333, 0.3333, 0.5028], ["Si", 0.0, 0.6667, 0.5028], ["Si", 0.0, 0.1667, 0.5028], ["C", 0.1667, 0.6667, 0.4886], ["C", 0.3333, 0.0, 0.4886], ["C", 0.1667, 0.1667, 0.4886], ["C", 0.3333, 0.5, 0.4886], ["C", 0.5, 0.8333, 0.4886], ["C", 0.5, 0.3333, 0.4886], ["C", 0.6667, 0.6667, 0.4886], ["C", 0.8333, 0.0, 0.4886], ["C", 0.6667, 0.1667, 0.4886], ["C", 0.8333, 0.5, 0.4886], ["C", 0.0, 0.8333, 0.4886], ["C", 0.0, 0.3333, 0.4886], ["Si", 0.1667, 0.6667, 0.4462], ["Si", 0.3333, 0.0, 0.4462], ["Si", 0.1667, 0.1667, 0.4462], ["Si", 0.3333, 0.5, 0.4462], ["Si", 0.5, 0.8333, 0.4462], ["Si", 0.5, 0.3333, 0.4462], ["Si", 0.6667, 0.6667, 0.4462], ["Si", 0.8333, 0.0, 0.4462], ["Si", 0.6667, 0.1667, 0.4462], ["Si", 0.8333, 0.5, 0.4462], ["Si", 0.0, 0.8333, 0.4462], ["Si", 0.0, 0.3333, 0.4462], ["C", 1.0, 0.5, 0.4322], ["C", 0.1667, 0.8333, 0.4322], ["C", 0.0, 0.0, 0.4322], ["C", 0.1667, 0.3333, 0.4322], ["C", 0.3333, 0.6667, 0.4322], ["C", 0.3333, 0.1667, 0.4322], ["C", 0.5, 0.5, 0.4322], ["C", 0.6667, 0.8333, 0.4322], ["C", 0.5, 1.0, 0.4322], ["C", 0.6667, 0.3333, 0.4322], ["C", 0.8333, 0.6667, 0.4322], ["C", 0.8333, 0.1667, 0.4322], ["Si", 1.0, 0.5, 0.3896], ["Si", 0.1667, 0.8333, 0.3896], ["Si", 0.0, 0.0, 0.3896], ["Si", 0.1667, 0.3333, 0.3896], ["Si", 0.3333, 0.6667, 0.3896], ["Si", 0.3333, 0.1667, 0.3896], ["Si", 0.5, 0.5, 0.3896], ["Si", 0.6667, 0.8333, 0.3896], ["Si", 0.5, 1.0, 0.3896], ["Si", 0.6667, 0.3333, 0.3896], ["Si", 0.8333, 0.6667, 0.3896], ["Si", 0.8333, 0.1667, 0.3896], ["C", 0.1667, 0.6667, 0.3754], ["C", 0.3333, 0.0, 0.3754], ["C", 0.1667, 0.1667, 0.3754], ["C", 0.3333, 0.5, 0.3754], ["C", 0.5, 0.8333, 0.3754], ["C", 0.5, 0.3333, 0.3754], ["C", 0.6667, 0.6667, 0.3754], ["C", 0.8333, 0.0, 0.3754], ["C", 0.6667, 0.1667, 0.3754], ["C", 0.8333, 0.5, 0.3754], ["C", 0.0, 0.8333, 0.3754], ["C", 0.0, 0.3333, 0.3754], ["H", 0.1667, 0.6667, 0.3514], ["H", 0.3333, 0.0, 0.3514], ["H", 0.1667, 0.1667, 0.3514], ["H", 0.3333, 0.5, 0.3514], ["H", 0.5, 0.8333, 0.3514], ["H", 0.5, 0.3333, 0.3514], ["H", 0.6667, 0.6667, 0.3514], ["H", 0.8333, 0.0, 0.3514], ["H", 0.6667, 0.1667, 0.3514], ["H", 0.8333, 0.5, 0.3514], ["H", 0.0, 0.8333, 0.3514], ["H", 0.0, 0.3333, 0.3514], ["Si", 0.0001, 0.4979, 0.0], ["Si", 0.163, 0.8323, 0.9992], ["Si", 0.002, 0.0006, 0.9996], ["Si", 0.1691, 0.3322, 0.0018], ["Si", 0.3338, 0.6643, 0.0012], ["Si", 0.3362, 0.169, 0.9995], ["Si", 0.5057, 0.4979, 0.0003], ["Si", 0.6644, 0.8291, 0.0], ["Si", 0.5017, 0.0006, 0.9995], ["Si", 0.6673, 0.3318, 0.0013], ["Si", 0.8346, 0.6706, 0.0006], ["Si", 0.8268, 0.1602, 0.9975], ["C", 0.1665, 0.6661, 0.0135], ["C", 0.3328, 0.9992, 0.0125], ["C", 0.1682, 0.1662, 0.0142], ["C", 0.3369, 0.499, 0.0143], ["C", 0.4993, 0.8323, 0.0137], ["C", 0.5006, 0.3318, 0.015], ["C", 0.667, 0.6657, 0.0148], ["C", 0.8327, 0.998, 0.0127], ["C", 0.6674, 0.1652, 0.0145], ["C", 0.8359, 0.502, 0.0134], ["C", 0.0007, 0.8348, 0.0147], ["C", 0.9977, 0.3292, 0.0129], ["Si", 0.1664, 0.6668, 0.0564], ["Si", 0.3332, 1.0, 0.0559], ["Si", 0.167, 0.1663, 0.0567], ["Si", 0.3345, 0.4998, 0.0568], ["Si", 0.4999, 0.8332, 0.0565], ["Si", 0.4996, 0.3328, 0.0569], ["Si", 0.6667, 0.6665, 0.0568], ["Si", 0.8331, 0.9996, 0.0559], ["Si", 0.6669, 0.166, 0.0565], ["Si", 0.8342, 0.5007, 0.0564], ["Si", 0.0, 0.8337, 0.0567], ["Si", 0.9985, 0.3318, 0.0561], ["C", 0.1667, 0.5, 0.0706], ["C", 0.3333, 0.8333, 0.0706], ["C", 0.1667, 1.0, 0.0706], ["C", 0.3333, 0.3333, 0.0706], ["C", 0.5, 0.6667, 0.0706], ["C", 0.5, 0.1667, 0.0706], ["C", 0.6667, 0.5, 0.0706], ["C", 0.8333, 0.8333, 0.0706], ["C", 0.6667, 1.0, 0.0706], ["C", 0.8333, 0.3333, 0.0706], ["C", 0.0, 0.6667, 0.0706], ["C", 0.0, 0.1667, 0.0706], ["Si", 0.1667, 0.5, 0.1132], ["Si", 0.3333, 0.8333, 0.1132], ["Si", 0.1667, 1.0, 0.1132], ["Si", 0.3333, 0.3333, 0.1132], ["Si", 0.5, 0.6667, 0.1132], ["Si", 0.5, 0.1667, 0.1132], ["Si", 0.6667, 0.5, 0.1132], ["Si", 0.8333, 0.8333, 0.1132], ["Si", 0.6667, 1.0, 0.1132], ["Si", 0.8333, 0.3333, 0.1132], ["Si", 0.0, 0.6667, 0.1132], ["Si", 0.0, 0.1667, 0.1132], ["C", 0.1667, 0.6667, 0.1274], ["C", 0.3333, 0.0, 0.1274], ["C", 0.1667, 0.1667, 0.1274], ["C", 0.3333, 0.5, 0.1274], ["C", 0.5, 0.8333, 0.1274], ["C", 0.5, 0.3333, 0.1274], ["C", 0.6667, 0.6667, 0.1274], ["C", 0.8333, 0.0, 0.1274], ["C", 0.6667, 0.1667, 0.1274], ["C", 0.8333, 0.5, 0.1274], ["C", 0.0, 0.8333, 0.1274], ["C", 0.0, 0.3333, 0.1274], ["Si", 0.1667, 0.6667, 0.1698], ["Si", 0.3333, 0.0, 0.1698], ["Si", 0.1667, 0.1667, 0.1698], ["Si", 0.3333, 0.5, 0.1698], ["Si", 0.5, 0.8333, 0.1698], ["Si", 0.5, 0.3333, 0.1698], ["Si", 0.6667, 0.6667, 0.1698], ["Si", 0.8333, 0.0, 0.1698], ["Si", 0.6667, 0.1667, 0.1698], ["Si", 0.8333, 0.5, 0.1698], ["Si", 0.0, 0.8333, 0.1698], ["Si", 0.0, 0.3333, 0.1698], ["C", 1.0, 0.5, 0.1838], ["C", 0.1667, 0.8333, 0.1838], ["C", 0.0, 0.0, 0.1838], ["C", 0.1667, 0.3333, 0.1838], ["C", 0.3333, 0.6667, 0.1838], ["C", 0.3333, 0.1667, 0.1838], ["C", 0.5, 0.5, 0.1838], ["C", 0.6667, 0.8333, 0.1838], ["C", 0.5, 1.0, 0.1838], ["C", 0.6667, 0.3333, 0.1838], ["C", 0.8333, 0.6667, 0.1838], ["C", 0.8333, 0.1667, 0.1838], ["Si", 1.0, 0.5, 0.2264], ["Si", 0.1667, 0.8333, 0.2264], ["Si", 0.0, 0.0, 0.2264], ["Si", 0.1667, 0.3333, 0.2264], ["Si", 0.3333, 0.6667, 0.2264], ["Si", 0.3333, 0.1667, 0.2264], ["Si", 0.5, 0.5, 0.2264], ["Si", 0.6667, 0.8333, 0.2264], ["Si", 0.5, 1.0, 0.2264], ["Si", 0.6667, 0.3333, 0.2264], ["Si", 0.8333, 0.6667, 0.2264], ["Si", 0.8333, 0.1667, 0.2264], ["C", 0.1667, 0.6667, 0.2406], ["C", 0.3333, 0.0, 0.2406], ["C", 0.1667, 0.1667, 0.2406], ["C", 0.3333, 0.5, 0.2406], ["C", 0.5, 0.8333, 0.2406], ["C", 0.5, 0.3333, 0.2406], ["C", 0.6667, 0.6667, 0.2406], ["C", 0.8333, 0.0, 0.2406], ["C", 0.6667, 0.1667, 0.2406], ["C", 0.8333, 0.5, 0.2406], ["C", 0.0, 0.8333, 0.2406], ["C", 0.0, 0.3333, 0.2406], ["H", 0.1667, 0.6667, 0.2646], ["H", 0.3333, 0.0, 0.2646], ["H", 0.1667, 0.1667, 0.2646], ["H", 0.3333, 0.5, 0.2646], ["H", 0.5, 0.8333, 0.2646], ["H", 0.5, 0.3333, 0.2646], ["H", 0.6667, 0.6667, 0.2646], ["H", 0.8333, 0.0, 0.2646], ["H", 0.6667, 0.1667, 0.2646], ["H", 0.8333, 0.5, 0.2646], ["H", 0.0, 0.8333, 0.2646], ["H", 0.0, 0.3333, 0.2646], ["O", 0.3101, 0.5461, 0.8585], ["O", 0.5034, 0.8809, 0.9119], ["Ta", 0.5625, 0.2723, 0.8317], ["O", 0.6502, 0.8095, 0.9632], ["Ta", 0.3682, 0.9395, 0.8263], ["O", 0.9491, 0.335, 0.7168], ["O", 0.318, 0.6389, 0.9641], ["O", 0.4888, 0.6257, 0.9123], ["O", 0.1151, 0.3265, 0.9105], ["O", 0.4046, 0.9327, 0.705], ["O", 0.9454, 0.4614, 0.8738], ["O", 0.9892, 0.4052, 0.7754], ["Ta", 0.5644, 0.1228, 0.735], ["O", 0.467, 0.9698, 0.6522], ["O", 0.6901, 0.5186, 0.9148], ["Ta", 0.6379, 0.5995, 0.7404], ["O", 0.5143, 0.4302, 0.7606], ["Hf", 0.5394, 0.3194, 0.9314], ["O", 0.58, 0.9832, 0.7554], ["Hf", 0.9682, 0.8584, 0.8227], ["O", 0.9532, 0.0412, 0.7128], ["O", 0.6558, 0.4027, 0.8637], ["O", 0.1372, 0.8249, 0.9626], ["O", 0.3669, 0.6682, 0.651], ["O", 0.4736, 0.4816, 0.6522], ["O", 0.0645, 0.6583, 0.7412], ["O", 0.1719, 0.2065, 0.7672], ["O", 0.8366, 0.1798, 0.6528], ["O", 0.9816, 0.4797, 0.6533], ["Hf", 0.3652, 0.2382, 0.774], ["O", 0.3379, 0.8177, 0.861], ["O", 0.8187, 0.8121, 0.9151], ["O", 0.7409, 0.0714, 0.8293], ["O", 0.8225, 0.4721, 0.7042], ["O", 0.6641, 0.3319, 0.9655], ["Hf", 0.0476, 0.2173, 0.7341], ["O", 0.0013, 0.8717, 0.7758], ["O", 0.653, 0.8755, 0.7039], ["O", 0.1226, 0.9988, 0.9114], ["Ta", 0.4918, 0.831, 0.6821], ["Ta", 0.0027, 0.8351, 0.9341], ["O", 0.44, 0.3307, 0.8166], ["O", 0.6052, 0.7996, 0.8639], ["Ta", 0.4192, 0.7228, 0.882], ["O", 0.0205, 0.009, 0.9627], ["Ta", 0.2819, 0.9761, 0.68], ["O", 0.3423, 0.1887, 0.9623], ["O", 0.3638, 0.6575, 0.7032], ["O", 0.8133, 0.5885, 0.7563], ["O", 0.527, 0.5441, 0.7061], ["Ta", 0.6504, 0.6699, 0.9349], ["O", 0.5281, 0.4994, 0.9633], ["Hf", 0.8308, 0.88, 0.6806], ["O", 0.8057, 0.143, 0.9606], ["O", 0.0215, 0.3007, 0.8345], ["O", 0.8251, 0.7494, 0.7163], ["O", 0.9923, 0.0067, 0.6529], ["O", 0.1718, 0.833, 0.6529], ["O", 0.9735, 0.9947, 0.8546], ["O", 0.7788, 0.059, 0.8951], ["O", 0.9792, 0.6838, 0.909], ["O", 0.4682, 0.8582, 0.8071], ["Ta", 0.8389, 0.5527, 0.8798], ["O", 0.3991, 0.1459, 0.7367], ["O", 0.656, 0.8485, 0.6512], ["Hf", 0.1126, 0.4215, 0.871], ["O", 0.744, 0.3134, 0.8138], ["O", 0.1336, 0.9172, 0.7094], ["O", 0.6087, 0.1914, 0.9135], ["O", 0.5141, 0.0047, 0.9632], ["O", 0.1876, 0.3713, 0.6529], ["Ta", 0.8945, 0.4592, 0.7419], ["O", 0.4704, 0.0998, 0.8539], ["Ta", 0.9932, 0.7874, 0.7394], ["O", 0.8351, 0.6942, 0.9639], ["O", 0.708, 0.2928, 0.7543], ["O", 0.3272, 0.1379, 0.6551], ["O", 0.3646, 0.2896, 0.9091], ["O", 0.6823, 0.3312, 0.6525], ["Ta", 0.8848, 0.2598, 0.8039], ["O", 0.1783, 0.3383, 0.9642], ["O", 0.2103, 0.6031, 0.9055], ["O", 0.8266, 0.7134, 0.6543], ["O", 0.0154, 0.4926, 0.962], ["Ta", 0.1685, 0.4971, 0.9409], ["O", 0.6217, 0.7361, 0.7629], ["O", 0.4439, 0.1094, 0.7971], ["O", 0.1745, 0.8863, 0.8214], ["Hf", 0.1886, 0.1883, 0.9313], ["O", 0.2277, 0.3451, 0.7104], ["Ta", 0.6471, 0.0541, 0.9291], ["O", 0.6633, 0.1663, 0.699], ["Ta", 0.7849, 0.9715, 0.858], ["O", 0.8559, 0.1107, 0.7766], ["O", 0.777, 0.8529, 0.8166], ["Ta", 0.8278, 0.3289, 0.677], ["O", 0.8853, 0.6799, 0.8481], ["Ta", 0.3433, 0.488, 0.6821], ["Hf", 0.6578, 0.9079, 0.7874]]}, "definitions": "The barrier for holes is the channel's valence edge less the insulator's, and that for electrons is the insulator's conduction edge less the channel's. By our own rule, the glass's valence edge passes over one filled level for every 20 anions, which in oxides usually puts it 0.2 to 0.7 eV under the highest, and with nitrogen can put it further. Its conduction edge passes over up to as many empty levels that are spread over fewer than ten atoms.", "run_times": ["r²SCAN and HSE06 on the channel's crystal (8 atoms): 8 s on 16 vCPUs (Intel Xeon).", "melt, quench and vibrations of the glass with PET-MAD, 6 runs (97 atoms): 1,628 to 2,008 s each on 4 vCPUs (AMD EPYC).", "r²SCAN relaxation of the glass in the DFT code, 6 runs (97 atoms): 129 to 604 s each on 16 vCPUs (AMD EPYC, Intel Xeon).", "levels of the glass in the DFT code, once with HSE06 and twice with dielectric-dependent PBE0, 6 runs (97 atoms): 219 to 440 s each on 16 vCPUs (AMD EPYC, Intel Xeon).", "melt and quench of the insulator on the channel with PET-MAD, 10 runs (267 atoms): 796 to 1,703 s each on 16 vCPUs (AMD EPYC, Intel Xeon).", "r²SCAN relaxation of the stack in the DFT code, 10 runs (363 atoms): 276 to 622 s each on 16 vCPUs (AMD EPYC, Intel Xeon)."]}